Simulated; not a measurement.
{"formula": "Cu2ZnSnSe4", "space_group": "I-42m", "property": "a calculation that gave no result", "of": "the paramagnet's gap, local moments and mass enhancement, from its d electrons' repulsion", "method": {"name": "DFT+DMFT, starting from the crystal as relaxed in r²SCAN", "program": "Quantum ESPRESSO 7.5", "settings": {"double_counting": "fixed", "bands": "pbesol", "kelvin": 600, "anion_u": true}, "in_general": "Dynamical mean-field theory solves open d shells' density–density repulsion by quantum Monte Carlo, without magnetic order, spin–orbit coupling or correlations between atoms. It starts from DFT, with a fixed U lowering anions' p levels. U is from linear response (±0.5 eV), and J 70% of the atom's. Gaps are mostly within 1 eV of measurement (Fe₂O₃'s is nearly doubled), γ within about threefold. Some Mott insulators stay metallic. This calculation starts from PBEsol's bands. In our tests its gaps on r²SCAN's and PBEsol's bands differed by up to about 0.8 eV, either way. On r²SCAN's its γ was lower in 9 of 10 metals, typically by 15%, and so further below measurement in 8. On r²SCAN's bands over a third of the high-spin oxides of Mn, Fe and Co didn't settle, and so got no values. On PBEsol's, the fluoride MnF₂'s gap is 2 to 4 eV too narrow. Quantum ESPRESSO gives the bands and U. TRIQS gives the orbitals and lattice sums, and w2dynamics the Monte Carlo, which TRIQS repeats. Our own scripts run the loop, fit the self-energy, and derive gaps, masses and γ."}, "notes": ["Its times may leave out other runs that it had begun."], "structure": {"cell": {"a": 5.69, "c": 11.417}, "sites": [["Cu", "4d", 0, 0.5, 0.25], ["Zn", "2a", 0, 0, 0], ["Sn", "2b", 0, 0, 0.5], ["Se", "8i", 0.2411, 0.2411, 0.1342]], "relaxed_in": "r²SCAN", "starting_structure": "a calculated one from the Materials Project"}, "notes_on_the_results": {"notes": ["In PBEsol without spin, the d shell of Cu has under 0.15 states in the nearest 1.5 eV of the filled bands or of the empty ones. That is this method's cut-off, so it finds no open shell to correlate."], "on_the_method": {"caveats": ["This is the stannite ordering. Neutron studies find the kesterite ordering, with Cu and Zn partly mixed."]}}, "run_times": {"this_calculation": ["Quantum ESPRESSO, PBEsol ground state with its orbital projections (8 atoms): 27 s on 16 vCPUs (AMD EPYC)."]}}